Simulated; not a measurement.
{"formula": "RbPuWO6", "space_group": "Imma", "property": "relaxed structure and formation energy", "method": {"name": "r²SCAN", "program": "dft", "known_error": "On compounds of Pa to Cm in our tests, with or without rVV10, it missed over 50 measured formation enthalpies by 0.07 to 0.08 eV per atom and 147 volumes by 2.2% on average."}, "notes": ["A learned potential took the relaxation's first steps, and DFT finished it. No distortion of lower symmetry was looked for, except any that an order of spins or orbitals brings, so the crystal may be unstable against one.", "The values with spin–orbit coupling rest on a further run, with no atom moved and the spins started along c. All the others leave it out. With Pa to Cm we haven't tested the coupling's effect on the formation energy against measurement, and it can differ much between functionals and between programs.", "The hull is built from a list of measured and predicted phases of these elements, in the same method. Most of those were relaxed by a learned potential and then loosely by DFT, which in a few left the potential's cell as it was.", "In our tests the cohesive energies of 22 transition metals missed by 0.4 eV per atom on average, and a compound carries its elements' errors in proportion.", "In our tests the cohesive energies of Th to Cm missed by up to 1 eV per atom.", "The density takes Pu's mass number as 244.", "A label such as O1 counts that element's sites, in the structure's order.", "The formation energy is relative to bcc Rb, distorted δ-Pu (not its usual form, antiferromagnetic in r²SCAN, unlike the real metal), bcc W and O₂ molecules.", "Our list of phases has no other structure of this formula, so none was compared.", "A partly filled 5f shell has several states in r²SCAN, and a calculation can end in one that is up to 0.1 eV per atom above the lowest, with another gap and another ranking of the magnetic orders.", "The moments on plutonium are the spins alone, without the orbital moment, which opposes the spin and is usually as large or larger. The real moments on plutonium, and their order, may be quite different, or they may vanish.", "Plutonium has no stable isotope, so this crystal is radioactive.", "Its gap is called direct or indirect in the zone of the magnetic cell, which is twice as large as the crystal's primitive cell and folds its bands. r²SCAN puts the filled 5f levels of plutonium too high and the empty ones too low, so the real gap may be much wider than r²SCAN's, as it was by 1.5 to 2 eV in our tests of three dioxides.", "With spin–orbit coupling a gap in r²SCAN is usually too narrow, so it needn't be nearer the real one than the gap without.", "r²SCAN can choose the wrong magnetic order, or give one to a crystal that really has none."], "caution": "Some of these results are doubtful; see the notes after them.", "values": {"formation_energy_eV_per_atom": -2.575, "energy_above_hull_meV_per_atom": 81, "cohesive_energy_eV_per_atom": 5.8, "band_gap_eV": 1.08, "gap_is_direct": true, "least_direct_gap_eV": 1.08, "density_g_per_cm3": 6.64, "volume_Å3_per_atom": 16.92, "magnetic_order": "antiferromagnetic", "kind_of_order_is_decided_in_this_method": true, "net_moment_μB_per_formula_unit": 0.0, "formation_energy_with_spin_orbit_eV_per_atom": -2.611, "band_gap_with_spin_orbit_eV": 0.94, "dimensions_of_bonding": 3, "is_polar": false, "nearest_neighbours_Å": {"W–O": 1.9, "Pu–O": 2.09, "Rb–O": 3.24}, "neighbours": {"Rb": "12 O at 3.24 to 3.73 Å [6 more O at 3.94 to 3.97 Å]", "Pu": "6 O (2 at 2.09 and 4 at 2.14 Å) [PuO₆ octahedron]", "W": "6 O (4 at 1.90 and 2 at 1.92 Å) [WO₆ octahedron]", "O1": "2 W at 1.92 Å (151° apart) and 1 Rb at 3.47 Å", "O2": "2 Pu at 2.09 Å (132° apart) and 3 Rb (1 at 3.24 and 2 at 3.73 Å)", "O3": "1 W at 1.90 Å, 1 Pu at 2.14 Å and 2 Rb at 3.30 and 3.69 Å"}, "shortest_distances_of_other_pairs_Å": {"W–W": 3.71, "Pu–W": 3.78, "Pu–Pu": 3.83}, "lowest_mixture_of_other_formulas": [{"formula": "Rb2W2O7", "space_group": "P2_1/c", "share_of_atoms": 0.611, "formation_energy_eV_per_atom": -2.39, "structure_is_from": "the Materials Project"}, {"formula": "PuO2", "space_group": "Fm-3m", "share_of_atoms": 0.333, "formation_energy_eV_per_atom": -3.581, "structure_is_from": "the Materials Project"}, {"formula": "O2", "space_group": "C2/m", "share_of_atoms": 0.056, "formation_energy_eV_per_atom": -0.028, "structure_is_from": "the Materials Project"}], "energy_above_that_mixture_meV_per_atom": 81}, "structure": {"cell": {"a": 7.416, "b": 7.664, "c": 10.718}, "sites": [["Rb", "4e", 0, 0.25, 0.6188], ["Pu", "4a", 0, 0, 0], ["W", "4c", 0.25, 0.25, 0.25], ["O", "4e", 0, 0.25, 0.2951], ["O", "4e", 0, 0.25, 0.921], ["O", "16j", 0.2066, 0.0727, 0.1291]], "relaxed_in": "r²SCAN", "before_relaxation": {"source": "a calculated one from the Alexandria database", "space_group": "Imma", "cell": {"a": 7.514, "b": 7.737, "c": 10.874}, "sites": [["Rb", "4e", 0, 0.25, 0.6227], ["Pu", "4a", 0, 0, 0], ["W", "4c", 0.25, 0.25, 0.25], ["O", "4e", 0, 0.25, 0.2991], ["O", "4e", 0, 0.25, 0.9255], ["O", "16j", 0.2032, 0.0711, 0.129]]}}, "notes_on_the_results": {"notes": ["Through its 6 O, Pu shares corners with 2 Pu (Pu–O–Pu 132°) and 4 W. Through its 6 O, W shares corners with 4 Pu and 2 W (W–O–W 151°). That count leaves out Rb.", "In its magnetic order, a distortion shifts atoms by up to 0.06 Å, which is averaged out in the structure that is given.", "Its band edges weren't searched for again with spin–orbit coupling, so its gap with that may be too wide."]}, "run_times": {"relaxation_and_ground_state": ["The learned potential PET-OMat, first guess at the structure, which DFT may not use (18 atoms): 9 s on 4 vCPUs (AMD EPYC).", "r²SCAN single point, 4 runs (18 atoms): from 23 s (72 k-points, light settings) to 73 s (3×3×3 k-mesh, spin-polarised) on 4 vCPUs (Intel Xeon), summing to 3.5 min.", "r²SCAN single point, 18 runs (spin-polarised): from 34 s (36 atoms, 36 k-points, light settings) to 5.6 min (36 atoms, 32 k-points, light settings) on 16 vCPUs (Intel Xeon), summing to 46 min.", "r²SCAN relaxation, 2 runs (spin-polarised, 8 steps): 2.2 min (18 atoms, 72 k-points) and 4.5 min (36 atoms, 18 k-points) on 16 vCPUs (Intel Xeon).", "r²SCAN single point with band energies, 3 runs (36 atoms, spin-polarised): from 3.2 min (64 k-points, bands at 10 k-points) to 3.4 min (64 k-points, bands at 50 k-points) on 16 vCPUs (Intel Xeon), summing to 9.9 min.", "r²SCAN+SOC single point with band energies (36 atoms, 15 k-points, bands at 8 k-points): 12 min on 16 vCPUs (Intel Xeon).", "Together these used 20 vCPU-hours."]}}